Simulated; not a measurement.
{"formula": "LaAlGe", "space_group": "P6_3/mmc", "property": "orbital make-up of the electronic states", "method": {"name": "r²SCAN, with Löwdin's projections of the states", "program": "our DFT code", "known_error": "In our tests on 61 crystals, our DFT code and VASP agreed within 0.05 eV on a centre and 1 point on a share nine times in ten, but another choice of orbitals often changes a share by 10 to 60% of itself, and typically moves a centre by 0.1 eV, or by 0.3 for an early metal's d and 0.7 for a metal's p."}, "notes": ["Our DFT code projects the states on free atoms' orbitals, made orthogonal by Löwdin's method, and our own script averages over energy, so counts and shares are approximate.", "A shell's centre is the mean energy of the middle 80% of its filled states, over all its element's atoms, and its marks are the means around their 10% and 90% points. Its count includes its share of the bonds, so a formally empty shell has one too.", "Energies are from the Fermi level, and states are counted down to −12 eV, or −17 for La 5d, Al 3p, Ge 4s and Ge 4p. A shell may have gaps between its marks, so its centre is a mean and needn't be a level. Weight in a distant band can pull a mark far out, and the centre too.", "Densities of states are of both spins, and are converged to about 5%, except beside narrow peaks and in dips. Those at the Fermi level are averaged over about 0.1 eV, so beside a steep edge they take in its tail.", "The rest of the states lies in shells that aren't named, such as most elements' outer s, or in no orbital, as between the atoms. Most metals' empty p shells aren't projected on, so their neighbours' counts and shares take in part of that weight.", "The d shell of La is wide enough to take in part of the neighbours' states, so its weight in the filled states and at the Fermi level can be too high.", "The f shell of La is empty in the free atom, so its count is mixed in from other states, and its weight in the filled states and at the Fermi level depends much on the projection."], "structure": {"cell": {"a": 4.285, "c": 17.881}, "sites": [["La", "2a", 0, 0, 0], ["La", "2b", 0, 0, 0.25], ["Al", "4f", "1/3", "2/3", 0.1291], ["Ge", "4f", "1/3", "2/3", 0.6212]], "relaxed_in": "r²SCAN", "starting_structure": "a calculated one from the Alexandria database"}, "values": {"filled_shells": {"La 5d": {"electrons_per_atom": 2.3, "centre_eV": -2.21, "lower_mark_eV": -7.0, "upper_mark_eV": -0.6}, "La 4f": {"electrons_per_atom": 0.1, "centre_eV": -1.93, "lower_mark_eV": -5.5, "upper_mark_eV": -0.2}, "Al 3p": {"electrons_per_atom": 2.0, "centre_eV": -3.57, "lower_mark_eV": -9.6, "upper_mark_eV": -1.1}, "Ge 4s": {"electrons_per_atom": 1.2, "centre_eV": -9.64, "lower_mark_eV": -10.4, "upper_mark_eV": -6.3}, "Ge 4p": {"electrons_per_atom": 3.0, "centre_eV": -3.35, "lower_mark_eV": -6.1, "upper_mark_eV": -1.8}}, "states_at_the_fermi_level_per_eV_per_atom": 0.25, "mean_states_per_eV_per_atom_in_ranges_from_the_fermi_level": {"−1.5 to 0 eV": 0.42, "−0.3 to 0 eV": 0.2, "0 to 0.3 eV": 0.44, "0 to 1.5 eV": 0.71}, "shares_at_the_fermi_level_percent": {"La 5d": 38, "Al 3p": 17, "La 4f": 12, "Ge 4p": 11, "Ge 4s": 7, "the rest": 15}, "states_at_the_fermi_level_per_eV_per_atom_of_its_element": {"La 5d": 0.28, "La 4f": 0.093, "Al 3p": 0.12, "Ge 4s": 0.052, "Ge 4p": 0.085}}, "ground_state": {"method": "r²SCAN", "program": "our DFT code", "energy_above_hull_meV_per_atom": 21, "magnetic_order": "none"}, "notes_on_the_results": {"notes": ["Within 1.5 eV of the Fermi level the density of states, per eV and atom and averaged over about 0.1 eV, is highest (1.22) at the upper end of that range. Within 1.5 eV of the Fermi level it is lowest (0.19) at −0.15 eV.", "The remaining notes are on the crystal's structure and ground state.", "The crystal lies 21 meV per atom above another structure of this formula, a measured one (COD 4343609) in space group I4_1md."]}, "run_times": {"this_property": ["Our DFT code, r²SCAN single point with density of states (12 atoms, 300 k-points, 1,296-point k-mesh for the density of states): 32 s on 16 vCPUs (Intel Xeon)."]}}